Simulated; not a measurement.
{"formula": "Mn(AsF6)2", "space_group": "I-42d", "property": "electronic permittivity and Born charges", "method": {"name": "HSE06 perturbation theory, with the ions held, on the structure from r²SCAN+U (U = 1.7 eV on Mn), in its magnetic order", "program": "dft", "known_error": "In our tests of HSE06 on 15 magnetic insulators, beside four in which it gave no value or didn't finish, the electronic permittivity was typically 6% from the measured one, and no crystal's mean error was much over 10%, except in two compounds of Eu, whose values were 20 and 51% too high."}, "notes": ["The indices and the reflectance, at normal incidence, hold well below the gap and above the vibrations, and the polarisability is by Clausius and Mossotti's relation. A single permittivity is a mean over directions, and the single index and the reflectance follow from the mean electronic permittivity. The principal indices are listed lowest first, and the birefringence is their spread.", "Tensors have x along a and y in the plane of a and b, and a Born tensor is that of the atom at its site's listed position, with a row for each direction of the field. An element's sites are numbered in the structure's order.", "The structure's stability wasn't tested in HSE06.", "The remaining notes are on the crystal's structure and ground state.", "In our tests on five chlorides and bromides, the gap in r²SCAN with a U was up to 1.5 eV too narrow. We have tested no fluoride, whose gap may be several eV too narrow.", "r²SCAN+U can choose the wrong magnetic order, or give one to a crystal that really has none."], "caution": "The crystal's structure or ground state is in some doubt; see the notes after the results.", "values": {"electronic_permittivity": 1.91, "refractive_index": 1.38, "principal_refractive_indices": [1.376, 1.376, 1.392], "birefringence": 0.016, "reflectance_below_the_gap": 0.026, "electronic_polarisability_Å3_per_formula_unit": 11.9, "electronic_permittivity_tensor": [[1.89, 0, 0], [0, 1.89, 0], [0, 0, 1.94]], "born_charges_e": [{"site": "Mn", "mean": 2.48, "tensor": [[2.38, -0.14, 0], [0.14, 2.38, 0], [0, 0, 2.68]]}, {"site": "As", "mean": 3.97, "tensor": [[3.28, -0.01, 0], [0.28, 4.66, 0], [0, 0, 3.98]]}, {"site": "F1", "mean": -0.87, "tensor": [[-0.65, -0.04, -0.04], [-0.07, -0.72, -0.19], [-0.04, -0.18, -1.24]]}, {"site": "F2", "mean": -0.73, "tensor": [[-0.68, -0.06, 0.08], [-0.08, -0.73, 0.23], [0.07, 0.23, -0.78]]}, {"site": "F3", "mean": -1.01, "tensor": [[-0.54, -0.11, 0.01], [-0.14, -1.85, -0.11], [-0.01, -0.16, -0.64]]}]}, "structure": {"cell": {"a": 7.496, "c": 15.316}, "sites": [["Mn", "4a", 0, 0, 0], ["As", "8c", 0, 0, 0.2185], ["F", "16e", 0.0405, 0.1514, 0.8672], ["F", "16e", 0.0445, 0.1605, 0.7068], ["F", "16e", 0.0634, 0.2287, 0.2158]], "relaxed_in": "r²SCAN+U (U = 1.7 eV on Mn)", "starting_structure": "a measured one from the Crystallography Open Database"}, "ground_state": {"method": "r²SCAN+U", "program": "dft", "energy_above_hull_meV_per_atom": 0, "magnetic_order": "antiferromagnetic", "kind_of_order_is_decided_in_this_method": false}, "notes_on_the_results": {"notes": ["The remaining notes are on the crystal's structure and ground state.", "The magnetic order is undecided, since the lowest states are too close to rank with confidence.", "The gap depends on the order: in r²SCAN+U and on the same k-points, another state, with a net moment of 5.0 μB per formula unit, has a gap that is 0.16 eV narrower."]}, "run_times": {"this_property": ["HSE06 single point (30 atoms, 9 k-points, spin-polarised): 54 s on 16 vCPUs (AMD EPYC).", "HSE06 DFPT permittivity and Born charges with their ground state (30 atoms, 9 k-points, spin-polarised): 11 min on 32 vCPUs (AMD EPYC).", "Together these used 6.0 vCPU-hours."]}}